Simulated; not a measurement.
{"material": "amorphous Si₆₆Ca₂₁Y₁₃ oxynitride with 29% N", "nominal_atomic_percent": {"Ca": 8.38, "N": 17.43, "O": 42.67, "Si": 26.33, "Y": 5.19}, "how_its_cells_were_made": "The learned potential PET-MAD-S 1.6 cooled 6 melts of about 98 atoms (starting temperature 3600 to 4400 K) at 79 to 96 K/ps, with its pressure corrected to DFT's, to 45% of their starting temperature, and then to 300 K in a few ps. VASP, in r²SCAN+rVV10 without spin, then relaxed each glass's atoms and volume at 0 K. Springs kept the hot anions from pairing. So fast a quench leaves more disorder than a real glass has, and the composition may really crystallise or unmix.", "cell": "Number 3 of 6. One cell's values scatter about the glass's.", "atoms_in_the_cell": {"Ca": 9, "N": 17, "O": 41, "Si": 25, "Y": 5}, "structure": {"method": "A learned potential's quench, last relaxed in r²SCAN+rVV10 by our DFT code.", "cubic_cell_side_angstrom": 10.792, "positions_angstrom": {"Ca": [[2.36, 7.14, 2.1], [0.64, 2.41, 0.77], [4.08, 1.62, 0.48], [8.37, 10.59, 6.29], [0.29, 1.75, 6.75], [10.75, 0.19, 3.67], [7.02, 10.06, 2.33], [4.02, 6.47, 4.91], [7.35, 5.59, 4.5]], "N": [[1.9, 3.03, 8.26], [9.28, 9.48, 2.4], [8.29, 0.14, 0.2], [9.57, 1.4, 8.75], [3.37, 4.06, 0.62], [7.16, 2.0, 3.04], [0.32, 4.44, 6.4], [7.05, 1.49, 8.69], [4.2, 1.07, 8.93], [9.02, 5.84, 0.6], [0.99, 4.93, 2.11], [1.6, 9.35, 8.99], [9.71, 5.59, 8.67], [4.26, 8.95, 5.39], [4.73, 7.61, 0.69], [5.67, 0.06, 6.75], [3.87, 0.61, 3.76]], "O": [[2.48, 2.67, 2.59], [8.22, 3.63, 9.82], [1.65, 5.9, 8.22], [5.51, 4.83, 5.54], [0.09, 7.31, 2.03], [4.77, 8.06, 8.73], [9.19, 1.35, 4.86], [2.19, 0.57, 7.34], [5.72, 6.93, 3.48], [3.17, 4.73, 6.57], [9.74, 2.02, 2.3], [5.91, 5.31, 1.36], [10.51, 7.85, 8.09], [8.79, 6.0, 6.27], [2.72, 9.59, 0.61], [7.03, 7.12, 9.84], [0.72, 6.68, 10.52], [3.96, 8.89, 2.71], [1.65, 8.57, 6.52], [1.94, 9.54, 4.07], [3.84, 2.89, 4.87], [8.59, 3.54, 7.24], [8.98, 3.91, 4.05], [0.22, 10.35, 0.51], [10.48, 10.2, 6.81], [1.95, 1.03, 10.15], [5.23, 10.44, 0.95], [6.95, 8.39, 6.26], [5.77, 3.06, 0.16], [1.69, 6.91, 4.46], [8.19, 9.72, 8.43], [10.67, 4.23, 10.73], [10.49, 8.61, 4.52], [6.61, 10.22, 4.47], [3.4, 5.31, 3.06], [5.27, 2.67, 6.95], [9.05, 6.72, 3.6], [5.03, 5.49, 9.74], [1.37, 1.64, 4.69], [7.19, 7.69, 1.56], [9.18, 8.41, 10.69]], "Si": [[2.79, 1.9, 4.04], [9.31, 4.78, 10.09], [9.8, 8.03, 3.07], [1.25, 8.35, 4.97], [0.6, 9.22, 7.67], [5.53, 1.29, 7.92], [5.27, 7.09, 9.87], [9.6, 4.85, 7.07], [4.23, 9.23, 1.11], [0.38, 6.56, 8.93], [8.75, 2.35, 3.62], [8.38, 2.55, 8.51], [1.58, 10.21, 10.38], [2.61, 1.57, 8.56], [8.13, 7.26, 0.31], [3.6, 9.78, 4.06], [0.01, 5.81, 0.99], [5.86, 9.47, 5.73], [5.79, 6.83, 1.91], [4.44, 3.82, 6.11], [9.46, 9.82, 0.76], [4.94, 4.46, 0.26], [1.74, 4.44, 7.42], [8.31, 0.3, 9.27], [2.63, 4.3, 2.09]], "Y": [[8.18, 7.62, 7.85], [10.72, 5.25, 4.2], [7.64, 2.25, 0.9], [5.76, 1.5, 4.7], [3.62, 9.66, 7.65]]}}, "density": {"method": "The volume that VASP's r²SCAN+rVV10 gave after the learned potential's quench.", "known_error": "It was 4% from the measured density (root mean square) in 45 oxide glasses and dense films.", "g_per_cm3": 3.17}, "thermal_conductivity": {"method": "Calculated by the harmonic theory of Allen and Feldman, in r²SCAN+rVV10 without spin, by our plane-wave PAW DFT code. That relaxed the cell's atoms again at its volume, to 0.003 eV/Å, and found its force constants by perturbation theory, at 500 eV and Γ. They were interpolated to 4×4×4 wavevectors, with the long-ranged forces of the Born charges. A mode's diffusivity sums its couplings to the others by the heat flux, and we gave that sum's delta function a Gaussian's standard deviation of 1.4 meV, which is four spacings of the lower half of the modes. The modes have Bose–Einstein statistics, and the structure is frozen at every temperature. Anharmonicity, the long free paths of sound waves, any electrons' heat and a film's interfaces are left out.", "known_error": "It usually reads low, and it failed its check on films. For about 55 bulk oxide glasses at room temperature, it gave a median 0.8 of the measured value, and 0.65 to 1.1 for eight in ten. About a quarter of those were measured as diffusivities, which we multiplied by our own heat capacities. For 19 oxide and nitride films the median was 0.8 too, but that range was 0.5 to 1.6, and it predicted the changes between one laboratory's films no better than assuming none. In–Zn and In–Ga–Zn oxides read 0.45 to 0.75, and no oxide of Hf or Zr could be checked. Other temperatures are nearly unchecked, and the cold values can be much lower still, as Si₃N₄'s was at 100 K.", "at_300_k_w_per_m_k": 0.892, "along_x_y_and_z_at_300_k_w_per_m_k": [0.922, 0.918, 0.837], "by_temperature_w_per_m_k": {"100 K": 0.439, "150 K": 0.618, "200 K": 0.741, "250 K": 0.828, "300 K": 0.892, "400 K": 0.978, "500 K": 1.03, "600 K": 1.06}}, "dielectric_response": {"method": "Perturbation theory in r²SCAN+rVV10 by our DFT code, on a shifted 2×2×2 mesh, with the ions' part from the harmonic modes at Γ. One soft mode can dominate that part in a cell.", "known_error": "These weren't themselves checked against measurements. In 356 oxide cells both constants were a median 2% above those of a method in VASP, whose static constant erred by about 25% against measured oxides. That one was 1.6 to 1.8 times too high for five of nine films with much La or Zr, and only 0.4 to 0.6 of the four highest measured constants, those of Nb₂O₅, SrTa₂O₆, LaLuO₃ and a bismuth borate.", "electronic_dielectric_constant": 3.19, "static_dielectric_constant": 10.9, "mean_born_charges_e": {"Ca": 2.42, "N": -2.27, "O": -1.94, "Si": 3.14, "Y": 3.57}}, "run_times": ["r²SCAN+rVV10 relaxation, perturbation theory with a field and Allen–Feldman sums in our DFT code (97 atoms): 428 s on 16 vCPUs (AMD EPYC)."]}